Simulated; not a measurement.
{"material": "amorphous SiO₂/largely crystalline HfO₂ with an oxide layer of 75% Sr and 25% Nd", "family": "dipole layers between amorphous silica and largely crystalline hafnia", "design": {"dopant": "Nd", "codopant": "Sr", "share": 75}, "added_cations_1e14_per_cm2": {"Nd": 1.81, "Sr": 5.44}, "method": "Learned potentials made this structure. NEP89 quenched the two films, and PET-MAD relaxed them, and then, with every mass set to 25 u, melted the middle of the stack at 5000 K, held it at 3200 K for 4.5 ps, cooled it to 1400 K in 9 ps and then to 100 K, and relaxed it. r²SCAN in our DFT code at 500 eV (PAW, Γ point, dipole correction) then relaxed it for up to 12 steps, towards 0.12 eV/Å. Atoms tagged 0 stayed where the potentials put them, and those tagged 2 moved as one body. The undoped stacks' and crystalline oxides' values were calculated beforehand in our DFT code, with the same PAW files. A threshold shift is the vacuum step of a blank, which is the same stack with a layer of HfO₂, less this stack's. The learned potential is poor for open 4f shells, so it melted La in place of Nd, and only the DFT relaxation tells the two apart. There Nd is trivalent, with its 4f electrons held in the core, so their levels are left out of the gap.", "check_against_measurements": "This method missed its check: for six elements, differences between mean shifts were 0.32 V off, where 0.25 was allowed and predicting no change gives 0.44. That supports a large change's direction, and not its size. The other quantities are unchecked. No measured shift was compared for Nd. Measured with Sr alone, in other stacks: the most negative of five caps of unknown dose (Kirsch et al., Applied Physics Letters, 2008), whose shifts were 0.25 to 0.6 V in size (Sivasubramani et al., VLSI Symposium 2007).", "limits": "There is no silicon channel, gate metal or fixed charge, and the layer was put at the interface by hand. The potentials have no explicit long-range electrostatics. PET-MAD's energies favour large dipoles more than r²SCAN's do, so it probably exaggerates differences between layers. The slab's free faces can set its gap. The melt's height is fixed by an assumed volume for each oxide, which the added thickness mostly repeats.", "note": "This is one small glass. Its step scatters from glass to glass by 0.6 to 1.2 V, depending on the layer, so only the mean of many is a prediction. A state's shares are as our DFT code divides it among the atoms, and another division would give other shares.", "caution": "Some of these results are doubtful; see the notes after them.", "zero_of_the_shifts": "The blank only adds HfO₂ to HfO₂, which should shift nothing, yet its vacuum step lies 0.26 ± 0.05 V from that of the stack with no layer, for an unknown cause. So the zero of these shifts is unsure by about that much, and those from the blank were mostly more negative than the measured ones.", "threshold_shift_of_all_cells_V": {"mean": -0.955, "standard_error": 0.083, "cells": 128, "mean_from_the_stack_with_no_layer": -0.69}, "r2SCAN": {"vacuum_step_hafnia_less_silica_eV": 0.553, "slab_gap_eV": 3.589, "highest_filled_state_shares": {"O": 0.94, "Si": 0.0, "Hf": 0.05, "Nd": 0.0, "Sr": 0.01}, "lowest_empty_state_shares": {"O": 0.69, "Si": 0.25, "Hf": 0.0, "Nd": 0.0, "Sr": 0.05}, "threshold_shift_V": -1.968, "largest_force_left_eV_per_angstrom": 0.115, "dopants": {"Nd": {"effective_coordination_number": 4.69, "oxygen_bond_angstrom": 2.338, "share_of_its_oxygens_on_Si": 0.3, "share_of_its_oxygens_on_Hf": 0.7}, "Sr": {"effective_coordination_number": 5.04, "oxygen_bond_angstrom": 2.542, "share_of_its_oxygens_on_Si": 0.83, "share_of_its_oxygens_on_Hf": 0.24}}, "Si_O_Si_bridges": 43, "oxygens_on_one_Si": 11, "O_O_bonds": 0}, "structure_from_the_learned_potentials": {"cell_angstrom": [10.5, 10.5, 29.0], "elements": "O O O O O Si Si O Si Si Si O Si Si O O O Si O Si Si O O Si Si Si O O O O O Si O O O O O O O O Si O O O Si O O O O O O O O Si O O O Si Si O Si Si Si O Si O Si O O O O O Hf O O O Hf O Hf O O O O O O O Hf O O O Hf Hf O O O O Hf O O O O O O Hf Hf O Hf O Hf O O Hf O O Hf Hf O O Hf O Hf O Hf O Hf O Hf O O Hf O Hf O O Hf O O O O O O O Hf Hf O Nd Sr Nd Sr O O Sr O O Sr O Sr Sr O O O", "tags": "10101100000011110010110100110001001100111010000101011100101101001011011021122222121211221221222121211111111222211122211221121112221212122121121111111111111111111", "positions_angstrom": [[0.702, 9.252, 16.608], [6.463, 9.793, 5.175], [10.433, 4.378, 12.76], [7.145, 3.904, 5.556], [6.496, 4.349, 12.101], [9.46, 0.782, 8.986], [5.062, 9.721, 6.013], [4.737, 3.018, 6.099], [2.286, 0.317, 6.092], [1.471, 7.931, 7.361], [6.609, 5.971, 8.448], [3.157, 4.156, 7.829], [2.044, 6.587, 11.247], [9.84, 5.339, 11.666], [1.107, 8.303, 8.92], [4.948, 2.39, 13.125], [5.326, 6.929, 8.073], [5.747, 4.28, 6.29], [2.541, 8.095, 10.789], [3.699, 2.698, 7.289], [1.507, 9.466, 10.18], [4.731, 1.207, 10.829], [3.79, 0.089, 5.456], [6.112, 3.553, 13.486], [8.681, 3.822, 6.124], [6.807, 9.943, 8.442], [10.279, 10.108, 9.774], [3.674, 10.44, 12.676], [4.597, 8.189, 5.903], [6.177, 4.528, 7.841], [0.676, 4.201, 8.468], [3.561, 1.477, 9.746], [8.748, 3.639, 7.743], [8.982, 10.395, 5.236], [0.36, 6.588, 11.238], [6.822, 6.02, 10.04], [1.889, 9.407, 6.804], [8.011, 6.479, 7.727], [9.82, 2.204, 9.676], [7.815, 0.662, 8.957], [2.176, 4.18, 9.127], [4.516, 2.015, 8.508], [7.372, 2.985, 14.257], [9.978, 0.842, 7.452], [9.97, 1.032, 5.836], [5.452, 10.163, 7.552], [8.366, 7.775, 5.413], [2.55, 2.797, 10.034], [2.732, 6.909, 7.109], [1.23, 9.932, 11.758], [0.962, 0.732, 5.228], [2.203, 8.936, 14.162], [2.644, 0.1, 9.62], [2.097, 10.181, 13.147], [9.45, 2.54, 5.477], [2.49, 1.681, 6.966], [6.013, 6.981, 12.424], [7.912, 9.303, 5.754], [4.975, 0.904, 12.433], [6.698, 8.952, 9.674], [9.066, 6.73, 6.468], [6.879, 5.867, 11.701], [4.341, 6.862, 6.764], [4.889, 5.607, 5.859], [4.312, 4.117, 15.738], [9.337, 5.275, 5.786], [9.744, 3.674, 9.027], [6.205, 0.031, 12.873], [0.046, 7.358, 6.798], [2.408, 5.464, 10.054], [9.354, 4.703, 10.212], [7.828, 9.237, 7.388], [9.47, 9.424, 22.285], [1.224, 7.142, 18.51], [6.245, 4.231, 18.177], [0.083, 0.674, 22.006], [6.801, 7.674, 23.376], [5.65, 2.424, 23.815], [4.21, 2.422, 22.296], [2.842, 9.416, 23.758], [6.65, 9.438, 19.642], [0.398, 5.925, 23.821], [0.93, 4.428, 18.74], [5.65, 5.928, 23.815], [2.825, 3.71, 15.258], [8.966, 4.137, 18.027], [6.802, 4.175, 23.381], [2.841, 5.919, 23.769], [1.401, 9.429, 19.827], [0.083, 4.172, 22.009], [9.467, 2.424, 22.288], [2.681, 7.838, 19.683], [2.805, 0.673, 21.81], [5.33, 4.172, 22.0], [2.842, 2.415, 23.774], [3.753, 7.867, 17.984], [9.469, 5.924, 22.284], [3.981, 2.348, 20.15], [0.398, 2.422, 23.825], [9.117, 7.795, 18.177], [9.157, 5.908, 20.095], [10.479, 6.027, 16.212], [1.188, 0.798, 18.186], [5.202, 2.412, 18.379], [10.136, 5.924, 18.175], [3.841, 0.676, 18.046], [10.408, 9.524, 18.411], [5.332, 7.67, 21.99], [4.213, 5.92, 22.295], [2.808, 7.66, 21.81], [8.089, 2.428, 23.753], [7.733, 7.688, 19.65], [6.656, 2.402, 19.867], [3.698, 5.931, 20.018], [1.55, 7.67, 23.395], [1.548, 4.169, 23.401], [8.058, 4.174, 21.796], [0.281, 2.556, 16.487], [5.118, 5.909, 18.406], [8.058, 0.678, 21.796], [6.799, 0.675, 23.379], [6.584, 5.94, 19.965], [2.595, 0.645, 19.688], [8.089, 9.425, 23.746], [2.584, 3.995, 19.744], [1.436, 2.35, 20.009], [7.77, 0.666, 19.635], [2.806, 4.162, 21.817], [0.399, 9.422, 23.822], [4.215, 9.421, 22.287], [1.68, 1.105, 13.801], [1.55, 0.67, 23.397], [3.702, 3.916, 18.154], [0.086, 7.675, 22.001], [7.721, 4.192, 19.67], [5.65, 9.424, 23.809], [8.09, 5.928, 23.748], [5.421, 9.348, 16.066], [8.06, 7.672, 21.794], [3.96, 9.451, 20.117], [5.016, 2.709, 16.251], [5.328, 0.674, 21.994], [10.439, 2.504, 18.497], [5.252, 9.415, 18.028], [2.68, 6.056, 12.589], [2.133, 1.368, 16.087], [5.209, 7.325, 14.743], [1.748, 7.501, 16.001], [9.025, 7.934, 9.854], [8.468, 6.178, 12.045], [9.175, 0.682, 18.192], [6.597, 0.865, 15.378], [4.459, 5.637, 16.413], [9.159, 2.477, 20.145], [2.337, 3.621, 12.923], [9.142, 9.444, 20.183], [4.927, 8.686, 11.166], [9.504, 4.036, 15.154], [6.43, 0.773, 17.9], [6.299, 7.513, 18.031], [5.202, 4.59, 14.359]]}, "structure_after_r2SCAN": {"cell_angstrom": [10.5, 10.5, 29.0], "elements": "O O O O O Si Si O Si Si Si O Si Si O O O Si O Si Si O O Si Si Si O O O O O Si O O O O O O O O Si O O O Si O O O O O O O O Si O O O Si Si O Si Si Si O Si O Si O O O O O Hf O O O Hf O Hf O O O O O O O Hf O O O Hf Hf O O O O Hf O O O O O O Hf Hf O Hf O Hf O O Hf O O Hf Hf O O Hf O Hf O Hf O Hf O Hf O O Hf O Hf O O Hf O O O O O O O Hf Hf O Nd Sr Nd Sr O O Sr O O Sr O Sr Sr O O O", "tags": "10101100000011110010110100110001001100111010000101011100101101001011011021122222121211221221222121211111111222211122211221121112221212122121121111111111111111111", "positions_angstrom": [[-0.18, 9.564, 16.309], [6.463, 9.793, 5.175], [10.258, 4.327, 12.615], [7.145, 3.904, 5.556], [6.172, 4.431, 12.075], [9.425, 0.804, 8.975], [5.062, 9.721, 6.013], [4.737, 3.018, 6.099], [2.286, 0.317, 6.092], [1.471, 7.931, 7.361], [6.609, 5.971, 8.448], [3.157, 4.156, 7.829], [1.935, 6.616, 11.24], [9.695, 5.361, 11.587], [1.063, 8.308, 8.89], [4.568, 2.425, 12.951], [5.326, 6.929, 8.073], [5.747, 4.28, 6.29], [2.47, 8.094, 10.746], [3.699, 2.698, 7.289], [1.435, 9.459, 10.14], [4.65, 1.058, 10.786], [3.79, 0.089, 5.456], [5.597, 3.662, 13.428], [8.681, 3.822, 6.124], [6.807, 9.943, 8.442], [10.209, 10.1, 9.717], [3.452, 10.406, 12.634], [4.597, 8.189, 5.903], [6.177, 4.528, 7.841], [0.676, 4.201, 8.468], [3.516, 1.444, 9.711], [8.748, 3.639, 7.743], [8.982, 10.395, 5.236], [0.237, 6.607, 11.191], [6.766, 6.042, 10.036], [1.889, 9.407, 6.804], [8.011, 6.479, 7.727], [9.804, 2.222, 9.673], [7.782, 0.697, 8.918], [2.17, 4.18, 9.125], [4.516, 2.015, 8.508], [6.804, 3.146, 14.298], [9.978, 0.842, 7.452], [9.97, 1.032, 5.836], [5.452, 10.163, 7.552], [8.366, 7.775, 5.413], [2.529, 2.782, 9.997], [2.732, 6.909, 7.109], [1.066, 9.858, 11.698], [0.962, 0.732, 5.228], [1.94, 8.862, 14.086], [2.555, 0.1, 9.559], [1.878, 10.144, 13.118], [9.45, 2.54, 5.477], [2.49, 1.681, 6.966], [5.851, 7.079, 12.363], [7.912, 9.303, 5.754], [4.747, 0.889, 12.439], [6.693, 8.969, 9.678], [9.066, 6.73, 6.468], [6.69, 5.914, 11.704], [4.341, 6.862, 6.764], [4.889, 5.607, 5.859], [3.572, 4.312, 15.502], [9.337, 5.275, 5.786], [9.734, 3.69, 9.016], [5.986, 0.076, 12.936], [0.046, 7.358, 6.798], [2.339, 5.448, 10.083], [9.255, 4.765, 10.113], [7.828, 9.237, 7.388], [8.421, 9.713, 22.0], [0.181, 7.465, 18.272], [5.29, 4.508, 17.94], [-0.966, 0.963, 21.72], [5.752, 7.963, 23.091], [4.601, 2.713, 23.53], [3.162, 2.711, 22.011], [1.793, 9.704, 23.473], [5.646, 9.693, 19.406], [-0.651, 6.213, 23.536], [-0.049, 4.748, 18.449], [4.602, 6.216, 23.53], [2.092, 3.833, 15.054], [8.003, 4.419, 17.73], [5.753, 4.464, 23.096], [1.792, 6.208, 23.484], [0.387, 9.712, 19.545], [-0.966, 4.461, 21.724], [8.418, 2.713, 22.003], [1.67, 8.136, 19.42], [1.756, 0.961, 21.525], [4.281, 4.461, 21.714], [1.793, 2.704, 23.489], [2.7, 8.144, 17.652], [8.42, 6.213, 21.999], [2.949, 2.636, 19.872], [-0.651, 2.71, 23.54], [8.09, 8.073, 17.84], [8.146, 6.202, 19.794], [9.638, 6.315, 15.94], [0.141, 1.066, 17.943], [4.233, 2.699, 18.17], [9.13, 6.215, 17.864], [2.801, 0.98, 17.749], [9.419, 9.795, 18.086], [4.283, 7.959, 21.705], [3.164, 6.209, 22.01], [1.759, 7.949, 21.524], [7.04, 2.717, 23.468], [6.726, 7.958, 19.36], [5.667, 2.696, 19.639], [2.677, 6.231, 19.739], [0.501, 7.958, 23.11], [0.5, 4.458, 23.116], [7.009, 4.463, 21.511], [-0.566, 2.834, 16.221], [4.138, 6.151, 18.16], [7.009, 0.967, 21.511], [5.75, 0.964, 23.094], [5.57, 6.218, 19.704], [1.56, 0.936, 19.415], [7.04, 9.714, 23.461], [1.589, 4.3, 19.458], [0.425, 2.662, 19.703], [6.786, 0.936, 19.367], [1.757, 4.451, 21.532], [-0.65, 9.711, 23.537], [3.166, 9.709, 22.002], [1.397, 1.059, 13.712], [0.501, 0.959, 23.112], [2.761, 4.246, 17.893], [-0.963, 7.964, 21.716], [6.749, 4.472, 19.392], [4.601, 9.713, 23.524], [7.041, 6.217, 23.463], [4.616, 9.683, 15.876], [7.011, 7.961, 21.508], [2.94, 9.737, 19.812], [4.269, 2.942, 16.078], [4.279, 0.963, 21.709], [9.46, 2.812, 18.202], [4.263, 9.688, 17.795], [2.511, 6.126, 12.608], [1.3, 1.64, 15.941], [4.327, 7.669, 14.519], [0.932, 7.746, 15.929], [8.93, 7.995, 9.979], [8.31, 6.136, 12.046], [8.112, 0.932, 17.798], [6.231, 1.012, 15.491], [3.655, 5.864, 16.093], [8.161, 2.729, 19.834], [2.109, 3.616, 12.757], [8.146, 9.743, 19.868], [4.841, 8.773, 11.09], [8.919, 4.325, 14.806], [5.399, 1.028, 17.766], [5.268, 7.789, 17.783], [4.501, 4.648, 14.108]]}, "notes_on_the_results": {"known_limit": "Where our DFT code holds a lanthanide's 4f shell in the core, it uses pslibrary's PAW files with an added f projector. That projector was set by agreement with VASP, so a repeat in VASP isn't wholly independent. "}, "run_times": ["melt and quench of 2 cells with the learned potential PET-MAD, 64 runs (161 atoms): 1,930 to 5,712 s each on 4 vCPUs (AMD EPYC, Intel Xeon).", "r²SCAN relaxation in our DFT code, 128 runs (161 atoms): 146 to 1,354 s each on 16 vCPUs (AMD EPYC, Intel Xeon).", "HSE06 single point in our DFT code, 4 runs (161 atoms): 535 to 1,103 s each on 16 vCPUs (AMD EPYC, Intel Xeon)."]}